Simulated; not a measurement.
{"formula": "Ba2Mn(AsO4)2", "space_group": "P2_1/c", "property": "orbital make-up of the electronic states", "method": {"name": "r²SCAN+U (U = 1.7 eV on Mn), with Löwdin's projections of the states", "program": "our DFT code", "known_error": "In our tests on eleven compounds of Cr to Ni, VASP's U, which acts on other orbitals than our DFT code's, gave the d states 1 to 9 points more of the valence edge, in one made the lowest empty state another band's, and moved the d states' centre up by up to 0.4 eV and the anion's p down by up to 0.6 in the five where those were compared, while another choice of orbitals often changes a share by 10 to 60% of itself."}, "notes": ["Our DFT code projects the states on free atoms' orbitals, made orthogonal by Löwdin's method, and our own script averages over energy, so counts and shares are approximate.", "A shell's centre is the mean energy of the middle 80% of its filled states, over all its element's atoms, and its marks are the means around their 10% and 90% points. Its count includes its share of the bonds, so a formally empty shell has one too.", "What a shell has below the lowest energy that is counted, as in the 2s bands of N, O and F, is left out, so its count can be short.", "Energies are from the valence-band top, and states are counted down to −12 eV, or −17 for Ba 5p and As 4s. A shell may have gaps between its marks, so its centre is a mean and needn't be a level. Weight in a distant band can pull a mark far out, and the centre too.", "The U lowers the filled states of the shell that it acts on and raises the empty ones, so these figures depend on its size.", "The shares of the highest filled and the lowest empty state are means over any states that are degenerate with them. Those within 0.3 eV can differ, since a flatter band nearby can outweigh that state.", "The empty d shell of Ba is projected on for the shares, and not for the counts.", "The d shell of Ba is wide enough to take in part of the neighbours' states, so its weight in the filled states can be too high.", "These states are calculated without spin–orbit coupling, which would split Ba 5p.", "The remaining notes are on the crystal's structure and ground state.", "In our tests on oxides of divalent Mn or Ni, the gap in r²SCAN with a U was mostly too narrow, by up to 1.8 eV.", "r²SCAN+U can choose the wrong magnetic order, or give one to a crystal that really has none."], "caution": "Some of these results are doubtful; see the notes after them.", "structure": {"cell": {"a": 5.5, "b": 9.219, "c": 17.485, "beta": 107.91}, "sites": [["Ba", "4e", 0.0285, 0.1637, 0.2683], ["Ba", "4e", 0.1886, 0.6983, 0.9796], ["Mn", "4e", 0.4085, 0.0173, 0.1379], ["As", "4e", 0.1793, 0.0925, 0.9237], ["As", "4e", 0.4214, 0.1045, 0.6626], ["O", "4e", 0.1207, 0.6463, 0.6296], ["O", "4e", 0.2093, 0.103, 0.0217], ["O", "4e", 0.2446, 0.0346, 0.5736], ["O", "4e", 0.2357, 0.5731, 0.3898], ["O", "4e", 0.265, 0.6079, 0.8317], ["O", "4e", 0.3059, 0.2278, 0.1719], ["O", "4e", 0.3793, 0.0037, 0.7387], ["O", "4e", 0.3903, 0.2025, 0.8992]], "relaxed_in": "r²SCAN+U (U = 1.7 eV on Mn)", "starting_structure": "a calculated one from the Materials Project"}, "values": {"filled_shells": {"Ba 5p": {"electrons_per_atom": 5.9, "centre_eV": -11.52, "lower_mark_eV": -11.7, "upper_mark_eV": -10.6}, "Mn 3d": {"electrons_per_atom": 5.2, "centre_eV": -2.13, "lower_mark_eV": -4.5, "upper_mark_eV": -0.3}, "As 4s": {"electrons_per_atom": 0.5, "centre_eV": -8.97, "lower_mark_eV": -9.7, "upper_mark_eV": -8.5}, "As 4p": {"electrons_per_atom": 1.2, "centre_eV": -5.53, "lower_mark_eV": -6.1, "upper_mark_eV": -3.9}, "O 2p": {"electrons_per_atom": 5.1, "centre_eV": -3.28, "lower_mark_eV": -6.5, "upper_mark_eV": -1.6}}, "shares_within_0.3_eV_of_the_valence_band_top_percent": {"Mn 3d": 54, "O 2p": 39, "As 4p": 1, "Ba 5d": 1, "the rest": 5}, "shares_within_0.3_eV_of_the_conduction_band_bottom_percent": {"O 2p": 14, "As 4s": 10, "Ba 5d": 1, "the rest": 75}, "shares_of_the_highest_filled_state_percent": {"Mn 3d": 54, "O 2p": 40, "As 4p": 1, "Ba 5d": 1, "the rest": 5}, "shares_of_the_lowest_empty_state_percent": {"O 2p": 11, "As 4s": 9, "Ba 5d": 1, "the rest": 79}}, "ground_state": {"method": "r²SCAN+U", "program": "our DFT code", "energy_above_hull_meV_per_atom": 5, "magnetic_order": "antiferromagnetic"}, "notes_on_the_results": {"notes": ["The highest energy at which Ba 5p holds most of the states is −11.29 eV, and the next band begins 2.00 eV above that.", "The rest of the states lies in shells that aren't named, such as most elements' outer s, or in no orbital, as between the atoms. At the conduction-band bottom it is so large that the named shells are a poor description. Most metals' empty p shells aren't projected on, so their neighbours' counts and shares take in part of that weight."]}, "run_times": {"this_property": ["Our DFT code, r²SCAN+U single point with density of states, 2 runs (104 atoms, 3×3×3 k-mesh, 144-point k-mesh for the density of states, spin-polarised): 23 to 29 min each on 32 vCPUs (AMD EPYC).", "Of these, the runs added for the analysis of the shells (methods run: r²SCAN+U) used 12 vCPU-hours.", "Of these, the runs added for the analysis of the band edges (methods run: r²SCAN+U) used 16 vCPU-hours.", "A calculation may also rest on runs that weren't added for it."]}}